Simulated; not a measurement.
{"formula": "YZrCu6", "space_group": "Pmm2", "property": "Bader charges", "method": {"name": "r²SCAN, with Bader's analysis of the density", "program": "our DFT code", "known_error": "In our tests on over 100 crystals, our DFT code's and VASP's mean charges of an element differed by 0.01 e in the median, and by about 0.3 e at most, in perchlorates, where our DFT code's match a calculation with all the electrons."}, "notes": ["Sites are numbered by element in the order of the structure's list, and are given only where an element's atoms differ by 0.05 e or more.", "A Bader charge is not an oxidation state: in a salt it's usually smaller, and in an alloy it also counts how the atoms share the space.", "Our own script averages the atoms' charges, and gives any maximum of the density on a bond between two like atoms of a non-metal or metalloid to those atoms.", "Electrons between the atoms, as in an electride, count as an atom's unless the density has a maximum there."], "values": {"mean_charges_e": {"Y": 1.69, "Zr": 1.53, "Cu": -0.54}, "charges_of_unlike_sites_e": {"Cu1": -0.51, "Cu2": -0.52, "Cu3": -0.53, "Cu4": -0.57}, "mean_basin_volumes_Å3": {"Y": 14.6, "Zr": 14.0, "Cu": 15.5}}, "structure": {"cell": {"a": 4.318, "b": 5.845, "c": 4.82}, "sites": [["Y", "1a", 0, 0, 0], ["Zr", "1d", 0.5, 0.5, 0.2935], ["Cu", "1b", 0, 0.5, 0.946], ["Cu", "1c", 0.5, 0, 0.419], ["Cu", "2g", 0, 0.2658, 0.4957], ["Cu", "2h", 0.5, 0.2869, 0.7914]], "relaxed_in": "r²SCAN", "starting_structure": "a calculated one from the Open Quantum Materials Database"}, "ground_state": {"method": "r²SCAN", "program": "our DFT code", "energy_above_hull_meV_per_atom": 70, "magnetic_order": "none"}, "run_times": {"this_property": ["Our DFT code, r²SCAN single point with Bader charges (8 atoms, 672 k-points): 67 s on 4 vCPUs (AMD EPYC)."]}}